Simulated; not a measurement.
{"formula": "KGa(SO4)2", "space_group": "C2/m", "property": "lattice thermal conductivity", "of": {"temperature_K": 300}, "method": {"name": "the phonons' Boltzmann equation with three-phonon, four-phonon and isotope scattering, and wave-like tunnelling between branches, on forces from r²SCAN", "program": "The DFT code, phono3py 4.13 and FourPhonon 1.3, with our own scripts for the force constants", "known_error": "In our tests near 300 K, some in PBEsol, crystals that were too anharmonic for this method or had imaginary modes came out at 0.3 to 4 times the measured value."}, "notes": ["The crystal is taken as perfectly ordered, and any mixing of its elements on one kind of site, as in a solid solution, would usually lower the conductivity, and greatly if their masses differ widely.", "An element's sites are numbered in the order in which the structure lists them.", "Wavevectors q are in the reciprocal axes of the conventional cell.", "The remaining notes are on the crystal's structure and ground state.", "The gap in r²SCAN is typically 20 to 30% too narrow, by our tests."], "caution": "Some of these results are doubtful; see the notes after them.", "structure": {"cell": {"a": 8.009, "b": 5.112, "c": 7.853, "beta": 95.68}, "sites": [["K", "2a", 0, 0, 0], ["Ga", "2c", 0, 0, 0.5], ["S", "4i", 0.3736, 0, 0.6976], ["O", "4i", 0.2406, 0, 0.5533], ["O", "4i", 0.3136, 0, 0.8652], ["O", "8j", 0.0189, 0.264, 0.3199]], "relaxed_in": "r²SCAN", "starting_structure": "a calculated one, made by putting other elements into a structure from the Materials Project or the Crystallography Open Database and relaxing it with the learned potential PET-OMat"}, "values": {"conductivity_W_per_m_K": null}, "ground_state": {"method": "r²SCAN", "program": "dft", "energy_above_hull_meV_per_atom": 0, "magnetic_order": "none"}, "notes_on_the_results": {"notes": ["The conductivity isn't settled, since the calculation gives its phonons a mean width of 8.5% of their frequencies, which is too wide for the method, whose limit is 8%. That width may be the method's error, since the crystal has stiff bonds, with phonons up to 1298 cm⁻¹, and where such bonds swing, as in a molecular ion, this method can overstate four-phonon scattering. Without four-phonon scattering, whose calculated rates are unsure once they are so high, the mean width would be 3.8%. The fitted force constants give no imaginary phonon.", "The solution itself came to 1.18 W/(m K), as a mean over directions. That and the figures below may be far off, and count as no values. In our tests, crystals that were too anharmonic mostly came out at 0.4 to 0.9 times their measured conductivities, but CuI at 4 times. The force constants were fitted to the forces in 118 randomly displaced supercells, with Born charges found by perturbation theory with r²SCAN.", "By direction, the solution came to 1.10 W/(m K) along a, 1.83 along b and 0.63 along c, and its principal values are 0.61, 1.11 and 1.83. The lowest lies 6° from the normal to a and b.", "The heat capacity is 2.03 MJ/(m³ K). In displacements as large as classical thermal motion's, the cubic forces are 13% of the harmonic ones. The strongest bonds set that figure, which says little of a loosely held atom. Over all the modes, most of which carry little heat, the phonons' widths are on average 8.5% of their frequencies, and would be 3.8% without four-phonon scattering. Four-phonon collisions make 35% of the scattering of those that carry the heat.", "Half of the heat is carried by phonons below 108 cm⁻¹, and nine tenths below 298, in a spectrum that reaches 1298 and whose widest gap runs from 695 to 997. Half is carried by free paths of over 1.6 nm, in modes that hold 4.8% of the heat capacity. Half is carried by phonons that are faster than 2.4 km/s, and half by those that live longer than 0.70 ps. These medians follow whichever modes still carry the heat, so more scattering can raise them. Those figures are of the mean over directions. In the worst one, half of the heat is carried by modes that hold 0.40% of the heat capacity, and the carriers' velocities have a median component that way of 1.8 km/s, and their lifetimes a median of 1.4 ps. In the best, those are 3.8%, 2.3 km/s and 0.65 ps.", "By frequency, in steps of 50 cm⁻¹ from zero, the shares of the heat are 23, 24, 14, 13, 10, 6, 3, 1, 0 and 1%, with 5% above 500. By branch, counted from the lowest at each wavevector, the first 6 carry 7, 21, 13, 6, 5 and 5%, and the other 30 together 42%.", "These are the 8 modes with the largest shares of the heat on this mesh of 630 wavevectors, each with its number of equivalent wavevectors, its frequency, speed and lifetime, and their joint share: branch 3 at q = (1/5, 0, 0), ×2, 44 cm⁻¹, 5.0 km/s, 4.7 ps, 2.7%; branch 2 at q = (1/5, 0, 0), ×2, 27 cm⁻¹, 3.0 km/s, 8.1 ps, 1.6%; branch 3 at q = (0, 1/9, 0), ×2, 53 cm⁻¹, 6.8 km/s, 1.7 ps, 1.5%; branch 2 at q = (0, 1/9, 1/7), ×4, 29 cm⁻¹, 3.2 km/s, 4.6 ps, 1.5%; branch 2 at q = (1/5, 0, −1/7), ×2, 29 cm⁻¹, 2.8 km/s, 10 ps, 1.5%; branch 2 at q = (0, 1/9, 0), ×2, 25 cm⁻¹, 3.5 km/s, 5.0 ps, 1.2%; branch 3 at q = (1/5, 1/9, 0), ×4, 66 cm⁻¹, 5.7 km/s, 0.97 ps, 1.1%; branch 3 at q = (1/5, 0, 1/7), ×2, 45 cm⁻¹, 4.3 km/s, 3.5 ps, 1.1%. The modes nearest Γ also stand for the longer waves that the mesh misses, so their shares, and those of the lowest frequencies, depend on the mesh. The four-phonon rates are sampled at random, so the lifetime and share of a mode that is scattered mostly that way can be far off.", "It would be 68% higher without four-phonon scattering, the same with one isotope of each element, and 1% lower by relaxation times, which treat every collision as resisting the flow. Tunnelling between modes gives 33% of it, or 0.38 W/(m K), which is left out of the shares of the heat above. Our own correction for the longest sound waves, which phono3py's mesh samples poorly, gives 6% of the conductivity. In grains of 100 nm, whose walls scatter every phonon, it is 1.14 W/(m K), or 97% as much. That includes 0.39 W/(m K) of tunnelling, which was calculated again with the walls' scattering added to the modes' widths. Of the heat in those grains, tunnelling aside, half is carried below 114 cm⁻¹ and nine tenths below 300, and the lowest three branches carry 39%. With tunnelling, the conductivity within such a grain is 1.05 W/(m K) along a, 1.79 along b and 0.60 along c. Tunnelling isn't calculated again for the mean values without four-phonon scattering and with one isotope of each element, but is held at 0.38 W/(m K).", "By the fitted force constants, the lowest optical mode at Γ is 70 cm⁻¹, with 100% of its kinetic energy on O (79% on O3 and 20% on O2); and the lowest mode of the waves that double the cell, at q = (1, 0, 1/2), is 15 cm⁻¹, with 71% of its kinetic energy on O (60% on O3) and 26% on K. Under 40 cm⁻¹ the fit can be off by tens of cm⁻¹, and can hide a weak instability. A mode can be low because its atoms are heavy, so these shares needn't show which atom is held most loosely.", "At 300 K its phonons are strongly damped. Heat then also shifts their frequencies, which is left out, and can change the value by a third or more. The widths and the four-phonon share may be too high, and the conductivity too low, since the crystal has stiff bonds, with phonons up to 1298 cm⁻¹, and where such bonds swing, as in a molecular ion, this method can overstate four-phonon scattering.", "In its harmonic spectrum, by frozen waves, a mode at Γ or on the zone's boundary is too soft, beside the calculation's noise, to be sure of its frequency or that it's real."]}, "run_times": {"this_property": ["Drawing of randomly displaced supercells: 2 s on 4 vCPUs (AMD EPYC).", "r²SCAN single point, 82 runs: from 13 s (36 atoms, 6 k-points) to 42 s (48 atoms, 2×2×2 k-mesh) on 4 vCPUs (Intel Xeon), summing to 34 min.", "r²SCAN single point, 40 runs (60 atoms): from 4 s (6 k-points) to 21 s (2×2×2 k-mesh) on 16 vCPUs, summing to 6.3 min.", "r²SCAN DFPT permittivity and Born charges with their ground state (12 atoms, 64 k-points, further k-points of its own for the field's response): 16 s on 16 vCPUs (Intel Xeon).", "phono3py and FourPhonon, phonon Boltzmann transport with three-phonon scattering and randomly sampled four-phonon processes, after a fit of force constants to given forces (12 atoms, 630 three-phonon q-points): 5.7 min on 16 vCPUs (AMD EPYC).", "Together these used 5.5 vCPU-hours."]}}